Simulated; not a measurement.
{"formula": "Ag3TaTe2Se2", "space_group": "Cmm2", "property": "infrared spectrum", "method": {"name": "r²SCAN+rVV10, from the harmonic vibrations at Γ and the Born charges, with the response to a field in r²SCAN", "program": "dft", "known_error": "In our tests of r²SCAN on 200 measured infrared and Raman lines of 41 crystals, half of the frequencies were within 1.6% and nine in ten within 7%, soft ones worst, but no intensity was compared with a measurement."}, "notes": ["By symmetry, the optical modes are 3A2, seen in Raman spectra alone; and 6A1 + 6B1 + 6B2, seen in both Raman and infrared spectra.", "Only a few kinds of bond are examined in naming a mode's motion, so it may also stretch others.", "The lines are at their harmonic, transverse frequencies. Stability away from Γ wasn't calculated. Intensities are areas, averaged over directions and for a mole of the formula as it's written. A relative one has the largest as 100, and is null where symmetry forbids the line. Brackets give the direction of the field that is absorbed. Only the main shares of the kinetic energy are given.", "The values leave out spin–orbit coupling.", "The remaining notes are on the crystal's structure and ground state.", "r²SCAN+rVV10 puts Cu's and Ag's filled d levels too high, so such a compound's gap is typically 0.6 to 1.1 eV too narrow, and can close."], "values": {"infrared_active_lines": 18, "strongest_line_cm-1": 253, "its_intensity_km_per_mol": 66.7, "total_intensity_km_per_mol": 182, "highest_polar_longitudinal_frequency_cm-1": 258, "lines": [{"frequency_cm-1": 32, "symmetry": "B1 (∥ a)", "relative_intensity": 0, "raman_active": true, "kinetic_energy": "Ag 57%, Te 35%"}, {"frequency_cm-1": 34, "symmetry": "A2", "relative_intensity": null, "raman_active": true, "kinetic_energy": "Ag 64%, Te 23%"}, {"frequency_cm-1": 35, "symmetry": "B2 (∥ b)", "relative_intensity": 0, "raman_active": true, "kinetic_energy": "Ag 71%, Se 18%"}, {"frequency_cm-1": 84, "symmetry": "B1 (∥ a)", "relative_intensity": 8, "raman_active": true, "kinetic_energy": "Ag 51%, Te 34%"}, {"frequency_cm-1": 89, "symmetry": "B2 (∥ b)", "relative_intensity": 12, "raman_active": true, "kinetic_energy": "Ta 35%, Se 30%, Ag 29%"}, {"frequency_cm-1": 89, "symmetry": "A1 (∥ c)", "relative_intensity": 10, "raman_active": true, "kinetic_energy": "Ag 42%, Te 32%"}, {"frequency_cm-1": 101, "symmetry": "B2 (∥ b)", "relative_intensity": 0, "raman_active": true, "kinetic_energy": "Ag 91%"}, {"frequency_cm-1": 105, "symmetry": "A1 (∥ c)", "relative_intensity": 0, "raman_active": true, "kinetic_energy": "Ag 76%, Ta 22%"}, {"frequency_cm-1": 109, "symmetry": "B1 (∥ a)", "relative_intensity": 0, "raman_active": true, "kinetic_energy": "Ag 68%, Ta 27%"}, {"frequency_cm-1": 141, "symmetry": "A2", "relative_intensity": null, "raman_active": true, "kinetic_energy": "Te 77%, Ag 20%"}, {"frequency_cm-1": 143, "symmetry": "A1 (∥ c)", "relative_intensity": 0, "raman_active": true, "kinetic_energy": "Te 71%, Ag 17%"}, {"frequency_cm-1": 151, "symmetry": "B2 (∥ b)", "relative_intensity": 1, "raman_active": true, "kinetic_energy": "Te 52%, Ag 42%"}, {"frequency_cm-1": 152, "symmetry": "B1 (∥ a)", "relative_intensity": 0, "raman_active": true, "kinetic_energy": "Te 51%, Ag 47%"}, {"frequency_cm-1": 166, "symmetry": "A2", "relative_intensity": null, "raman_active": true, "kinetic_energy": "Se 84%, Ag 16%", "motion": "stretches Ag–Se"}, {"frequency_cm-1": 168, "symmetry": "B2 (∥ b)", "relative_intensity": 4, "raman_active": true, "kinetic_energy": "Se 68%, Ag 28%", "motion": "stretches Ag–Se"}, {"frequency_cm-1": 174, "symmetry": "B1 (∥ a)", "relative_intensity": 0, "raman_active": true, "kinetic_energy": "Se 61%, Ag 32%", "motion": "stretches Ag–Se"}, {"frequency_cm-1": 177, "symmetry": "A1 (∥ c)", "relative_intensity": 0, "raman_active": true, "kinetic_energy": "Se 52%, Te 24%, Ag 22%", "motion": "stretches Ag–Se"}, {"frequency_cm-1": 182, "symmetry": "A1 (∥ c)", "relative_intensity": 12, "raman_active": true, "kinetic_energy": "Te 44%, Se 36%"}, {"frequency_cm-1": 199, "symmetry": "B1 (∥ a)", "relative_intensity": 55, "raman_active": true, "kinetic_energy": "Ta 46%, Te 41%"}, {"frequency_cm-1": 247, "symmetry": "A1 (∥ c)", "relative_intensity": 68, "raman_active": true, "kinetic_energy": "Se 70%, Ta 27%", "motion": "stretches Ta–Se"}, {"frequency_cm-1": 253, "symmetry": "B2 (∥ b)", "relative_intensity": 100, "raman_active": true, "kinetic_energy": "Se 59%, Ta 37%", "motion": "stretches Ta–Se"}]}, "structure": {"cell": {"a": 8.58, "b": 9.116, "c": 6.233}, "sites": [["Ag", "2a", 0, 0, 0], ["Ag", "4c", 0.25, 0.25, 0.4907], ["Ta", "2a", 0, 0, 0.4968], ["Te", "4d", 0.26, 0, 0.2484], ["Se", "4e", 0, 0.2191, 0.7258]], "relaxed_in": "r²SCAN+rVV10", "starting_structure": "a calculated one, made by putting other elements into a structure from the Materials Project or the Crystallography Open Database and relaxing it with the learned potential PET-OMat"}, "ground_state": {"method": "r²SCAN+rVV10", "program": "dft", "energy_above_hull_meV_per_atom": 73, "magnetic_order": "none"}, "notes_on_the_results": {"notes": ["The Born charges, as means over directions and each element's atoms, are 0.42 for Ag, 1.52 for Ta, −0.56 for Te and −0.84 for Se. A line's dipole needn't follow from the mean Born charges, since their principal values run from −1.56 to −0.01 for Te and from −1.89 to −0.26 for Se."]}, "run_times": {"this_property": ["r²SCAN+rVV10 finite-difference Γ-point phonons with their ground state (8 atoms, 72 k-points): 63 s on 16 vCPUs (AMD EPYC).", "r²SCAN DFPT permittivity and Born charges with their ground state (8 atoms, 72 k-points, further k-points of its own for the field's response): 28 s on 16 vCPUs (AMD EPYC).", "Together these used 24 vCPU-minutes."]}}